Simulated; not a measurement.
{"material": "amorphous SiO₂/largely crystalline HfO₂ with an oxide layer of 50% La and 50% Mo", "family": "dipole layers between amorphous silica and largely crystalline hafnia", "design": {"dopant": "La", "codopant": "Mo", "share": 50}, "added_cations_1e14_per_cm2": {"La": 3.63, "Mo": 3.63}, "method": "Learned potentials made this structure. NEP89 quenched the two films, and PET-MAD relaxed them, and then, with every mass set to 25 u, melted the middle of the stack at 5000 K, held it at 3200 K for 4.5 ps, cooled it to 1400 K in 9 ps and then to 100 K, and relaxed it. r²SCAN at 500 eV (PAW, Γ point, dipole correction) then relaxed it for up to 12 steps, towards 0.12 eV/Å. Atoms tagged 0 stayed where the potentials put them, and those tagged 2 moved as one body. The undoped stacks' and crystalline oxides' values were calculated beforehand in the DFT code, with the same PAW files. A threshold shift is the vacuum step of a blank, which is the same stack with a layer of HfO₂, less this stack's.", "check_against_measurements": "This method missed its check: for six elements, differences between mean shifts were 0.32 V off, where 0.25 was allowed and predicting no change gives 0.44. That supports a large change's direction, and not its size. The other quantities are unchecked. No measured shift was compared for Mo.", "limits": "There is no silicon channel, gate metal or fixed charge, and the layer was put at the interface by hand. The potentials have no explicit long-range electrostatics. PET-MAD's energies favour large dipoles more than r²SCAN's do, so it probably exaggerates differences between layers. The slab's free faces can set its gap. The melt's height is fixed by an assumed volume for each oxide, which the added thickness mostly repeats.", "note": "This is one small glass. Its step scatters from glass to glass by 0.6 to 1.2 V, depending on the layer, so only the mean of many is a prediction. A state's shares are as the DFT code divides it among the atoms, and another division would give other shares.", "zero_of_the_shifts": "The blank only adds HfO₂ to HfO₂, which should shift nothing, yet its vacuum step lies 0.26 ± 0.05 V from that of the stack with no layer, for an unknown cause. So the zero of these shifts is unsure by about that much, and those from the blank were mostly more negative than the measured ones.", "threshold_shift_of_all_cells_V": {"mean": -0.446, "standard_error": 0.066, "cells": 127, "mean_from_the_stack_with_no_layer": -0.179}, "r2SCAN": {"vacuum_step_hafnia_less_silica_eV": -1.646, "slab_gap_eV": 2.862, "highest_filled_state_shares": {"O": 0.94, "Si": 0.02, "Hf": 0.0, "La": 0.04, "Mo": 0.0}, "lowest_empty_state_shares": {"O": 0.41, "Si": 0.0, "Hf": 0.02, "La": 0.01, "Mo": 0.56}, "threshold_shift_V": 0.544, "largest_force_left_eV_per_angstrom": 0.096, "dopants": {"La": {"effective_coordination_number": 5.0, "oxygen_bond_angstrom": 2.417, "share_of_its_oxygens_on_Si": 0.3, "share_of_its_oxygens_on_Hf": 0.52}, "Mo": {"effective_coordination_number": 4.12, "oxygen_bond_angstrom": 1.794, "share_of_its_oxygens_on_Si": 0.18, "share_of_its_oxygens_on_Hf": 0.41}}, "Si_O_Si_bridges": 44, "oxygens_on_one_Si": 8, "O_O_bonds": 0}, "structure_from_the_learned_potentials": {"cell_angstrom": [10.5, 10.5, 30.0], "elements": "O Si O Si O O Si Si O Si O Si O O O O Si O O O O Si Si O O O Si O O O O O Si O O O O Si O O O O Si O O Si Si Si O O O Si O O Si O O O O O O Si Si O O O O O Si Si Si Si O O O O O Hf O Hf O Hf O O O O Hf O O O Hf O O O Hf Hf O O O O O Hf O O O Hf O O O O O Hf Hf Hf Hf Hf Hf O O Hf O O O O Hf Hf O Hf O O Hf O Hf O O O O Hf Hf Hf O O O O O O O La O O O O O Mo O O La Mo O Mo La O O O O La O Mo O O", "tags": "11000111100000111010100001100110101010001001010000001100100111111111110012121112111122121221121111122122122212211212212221221212222211112212121111111111111111111111111111", "positions_angstrom": [[3.402, 9.891, 12.887], [8.573, 2.243, 10.475], [5.775, 4.204, 5.467], [0.482, 7.724, 6.11], [7.397, 4.171, 7.477], [2.672, 3.78, 9.944], [5.636, 10.128, 10.738], [4.551, 8.747, 13.059], [6.756, 3.794, 12.341], [7.151, 4.893, 6.03], [1.87, 5.605, 8.345], [2.647, 4.184, 8.356], [4.549, 8.046, 6.368], [10.038, 4.964, 7.342], [7.217, 2.558, 9.579], [7.728, 5.287, 9.683], [6.549, 6.379, 9.67], [0.224, 9.252, 5.566], [7.423, 7.759, 9.751], [6.677, 8.81, 7.481], [5.352, 1.098, 11.438], [1.114, 0.074, 6.018], [10.056, 5.0, 5.71], [2.691, 8.866, 8.271], [0.391, 0.531, 7.387], [9.392, 3.618, 10.759], [2.676, 4.106, 11.545], [0.072, 7.45, 7.686], [1.223, 1.496, 5.237], [10.254, 5.95, 9.861], [1.003, 0.547, 12.942], [8.544, 4.627, 5.206], [2.967, 9.083, 9.803], [0.797, 4.043, 5.23], [2.007, 2.931, 12.415], [3.434, 2.932, 5.521], [6.939, 10.232, 9.811], [5.918, 7.465, 6.999], [4.088, 4.281, 7.62], [10.306, 6.548, 5.228], [10.324, 7.893, 16.351], [8.363, 1.619, 7.572], [0.286, 5.98, 8.366], [5.87, 5.654, 17.149], [2.669, 10.062, 6.072], [5.595, 5.004, 12.301], [9.507, 0.617, 8.194], [7.537, 9.067, 8.827], [5.611, 6.534, 8.291], [2.092, 7.518, 6.058], [8.942, 9.605, 8.299], [4.738, 3.371, 6.424], [10.305, 2.892, 13.827], [9.612, 1.237, 9.712], [7.131, 2.637, 7.961], [1.788, 3.089, 7.484], [8.88, 5.822, 12.096], [5.706, 2.26, 7.194], [6.842, 6.506, 6.062], [0.595, 8.18, 18.945], [4.422, 9.773, 9.78], [1.173, 2.092, 13.576], [2.416, 7.133, 11.933], [5.725, 6.049, 11.027], [1.367, 8.288, 12.442], [2.949, 7.607, 10.479], [5.691, 9.037, 11.938], [1.977, 10.049, 10.652], [1.861, 9.869, 12.282], [9.036, 5.209, 10.637], [1.808, 2.898, 5.846], [3.081, 8.616, 6.706], [0.588, 0.428, 18.978], [2.054, 9.025, 24.79], [9.107, 0.297, 21.121], [5.554, 9.023, 24.786], [8.972, 7.934, 20.574], [0.283, 6.998, 20.652], [0.467, 3.056, 18.968], [3.805, 2.626, 24.352], [2.05, 0.272, 21.118], [3.786, 1.646, 20.647], [6.764, 0.566, 13.883], [8.043, 1.672, 11.905], [3.807, 4.095, 22.961], [7.306, 4.094, 22.97], [9.308, 4.314, 19.289], [2.063, 6.582, 24.735], [7.922, 7.351, 18.196], [0.304, 4.098, 22.974], [7.304, 2.621, 24.357], [3.763, 5.481, 19.222], [5.451, 0.19, 21.104], [9.054, 6.581, 24.742], [3.814, 6.892, 20.68], [0.265, 1.582, 20.572], [3.737, 0.348, 19.071], [5.116, 2.502, 13.898], [2.106, 5.52, 21.164], [2.058, 3.774, 24.782], [7.308, 1.369, 22.771], [5.349, 9.49, 19.182], [3.812, 6.623, 22.776], [0.297, 1.372, 22.776], [8.804, 2.629, 20.251], [5.557, 5.212, 23.258], [0.302, 9.344, 22.976], [7.307, 6.622, 22.779], [5.508, 5.458, 21.113], [3.803, 9.343, 22.969], [9.052, 3.773, 24.79], [6.3, 9.962, 15.749], [2.05, 4.272, 19.583], [3.806, 7.874, 24.363], [2.054, 9.444, 19.523], [0.304, 7.877, 24.37], [9.054, 5.214, 23.266], [2.3, 6.436, 17.121], [5.556, 1.33, 24.722], [7.304, 7.874, 24.366], [3.803, 1.368, 22.77], [7.131, 0.071, 19.097], [7.306, 9.341, 22.972], [5.556, 6.579, 24.736], [5.389, 4.268, 19.322], [0.303, 2.626, 24.36], [5.65, 2.684, 20.538], [5.555, 10.457, 23.253], [0.306, 6.624, 22.784], [9.052, 9.025, 24.794], [2.053, 10.461, 23.259], [5.552, 3.771, 24.783], [7.413, 6.705, 20.67], [2.028, 8.035, 21.05], [1.949, 1.874, 15.001], [9.136, 5.394, 21.099], [2.052, 1.334, 24.727], [9.053, 10.461, 23.26], [7.313, 1.272, 20.671], [2.057, 5.214, 23.26], [3.566, 2.986, 18.922], [9.05, 1.33, 24.733], [2.382, 8.017, 15.067], [0.408, 5.552, 19.224], [5.555, 8.984, 17.278], [5.272, 8.64, 14.5], [2.119, 9.595, 17.293], [2.484, 1.419, 17.049], [4.206, 4.238, 12.005], [4.16, 3.9, 16.011], [7.917, 6.446, 15.451], [3.681, 8.267, 19.197], [7.309, 5.1, 19.3], [1.54, 7.945, 16.605], [8.089, 9.992, 16.331], [5.084, 1.122, 16.173], [9.154, 9.456, 18.278], [5.593, 2.897, 16.08], [2.033, 2.783, 20.964], [6.305, 1.866, 12.789], [4.307, 6.46, 15.381], [3.761, 7.301, 12.893], [7.074, 3.383, 15.271], [6.14, 3.038, 17.778], [1.975, 5.578, 11.924], [8.759, 4.489, 13.828], [5.821, 7.923, 20.412], [7.634, 6.0, 17.089], [8.839, 4.644, 17.285], [5.668, 5.65, 13.763]]}, "structure_after_r2SCAN": {"cell_angstrom": [10.5, 10.5, 30.0], "elements": "O Si O Si O O Si Si O Si O Si O O O O Si O O O O Si Si O O O Si O O O O O Si O O O O Si O O O O Si O O Si Si Si O O O Si O O Si O O O O O O Si Si O O O O O Si Si Si Si O O O O O Hf O Hf O Hf O O O O Hf O O O Hf O O O Hf Hf O O O O O Hf O O O Hf O O O O O Hf Hf Hf Hf Hf Hf O O Hf O O O O Hf Hf O Hf O O Hf O Hf O O O O Hf Hf Hf O O O O O O O La O O O O O Mo O O La Mo O Mo La O O O O La O Mo O O", "tags": "11000111100000111010100001100110101010001001010000001100100111111111110012121112111122121221121111122122122212211212212221221212222211112212121111111111111111111111111111", "positions_angstrom": [[3.434, 9.857, 12.906], [8.595, 2.254, 10.465], [5.775, 4.204, 5.467], [0.482, 7.724, 6.11], [7.397, 4.171, 7.477], [2.703, 3.772, 9.934], [5.639, 10.14, 10.725], [4.596, 8.719, 13.047], [6.797, 3.778, 12.289], [7.151, 4.893, 6.03], [1.87, 5.605, 8.345], [2.647, 4.184, 8.356], [4.549, 8.046, 6.368], [10.038, 4.964, 7.342], [7.232, 2.57, 9.578], [7.745, 5.3, 9.656], [6.557, 6.379, 9.66], [0.224, 9.252, 5.566], [7.419, 7.763, 9.753], [6.677, 8.81, 7.481], [5.377, 1.107, 11.434], [1.114, 0.074, 6.018], [10.056, 5.0, 5.71], [2.691, 8.866, 8.271], [0.391, 0.531, 7.387], [9.406, 3.633, 10.75], [2.71, 4.092, 11.531], [0.072, 7.45, 7.686], [1.223, 1.496, 5.237], [10.266, 5.962, 9.863], [1.041, 0.524, 12.959], [8.544, 4.627, 5.206], [2.975, 9.082, 9.802], [0.797, 4.043, 5.23], [2.031, 2.912, 12.381], [3.434, 2.932, 5.521], [6.937, 10.242, 9.792], [5.918, 7.465, 6.999], [4.088, 4.281, 7.62], [10.306, 6.548, 5.228], [10.504, 7.863, 16.319], [8.363, 1.619, 7.572], [0.286, 5.98, 8.366], [6.047, 5.624, 17.211], [2.669, 10.062, 6.072], [5.635, 4.972, 12.273], [9.507, 0.617, 8.194], [7.537, 9.067, 8.827], [5.611, 6.534, 8.291], [2.092, 7.518, 6.058], [8.942, 9.605, 8.299], [4.738, 3.371, 6.424], [10.347, 2.881, 13.809], [9.629, 1.245, 9.703], [7.131, 2.637, 7.961], [1.788, 3.089, 7.484], [8.872, 5.844, 12.073], [5.706, 2.26, 7.194], [6.842, 6.506, 6.062], [0.88, 8.209, 18.818], [4.417, 9.797, 9.772], [1.212, 2.08, 13.547], [2.47, 7.115, 11.932], [5.74, 6.028, 11.014], [1.414, 8.253, 12.465], [2.984, 7.605, 10.475], [5.705, 9.029, 11.902], [1.981, 10.025, 10.671], [1.891, 9.839, 12.301], [9.042, 5.221, 10.621], [1.808, 2.898, 5.846], [3.081, 8.616, 6.706], [0.863, 0.476, 18.859], [2.341, 9.097, 24.666], [9.395, 0.371, 21.002], [5.841, 9.095, 24.662], [9.273, 7.986, 20.497], [0.568, 7.037, 20.543], [0.764, 3.103, 18.811], [4.092, 2.698, 24.228], [2.331, 0.333, 20.999], [4.08, 1.702, 20.523], [6.847, 0.537, 13.826], [8.091, 1.659, 11.887], [4.094, 4.167, 22.837], [7.594, 4.166, 22.846], [9.591, 4.364, 19.137], [2.35, 6.654, 24.611], [8.08, 7.433, 18.224], [0.591, 4.17, 22.85], [7.591, 2.693, 24.233], [4.036, 5.532, 19.125], [5.731, 0.254, 20.986], [9.341, 6.653, 24.618], [4.104, 6.941, 20.566], [0.539, 1.639, 20.443], [4.014, 0.384, 18.96], [5.19, 2.48, 13.909], [2.374, 5.581, 21.046], [2.345, 3.846, 24.658], [7.595, 1.441, 22.647], [5.628, 9.531, 19.076], [4.1, 6.696, 22.652], [0.584, 1.444, 22.652], [9.091, 2.674, 20.082], [5.844, 5.285, 23.134], [0.589, 9.416, 22.852], [7.594, 6.694, 22.656], [5.797, 5.515, 20.984], [4.09, 9.416, 22.846], [9.339, 3.845, 24.666], [6.517, 9.911, 15.638], [2.332, 4.331, 19.463], [4.093, 7.947, 24.239], [2.331, 9.491, 19.418], [0.591, 7.949, 24.246], [9.341, 5.286, 23.142], [2.498, 6.398, 17.1], [5.843, 1.402, 24.598], [7.592, 7.946, 24.242], [4.09, 1.441, 22.646], [7.412, 0.108, 18.988], [7.594, 9.413, 22.848], [5.843, 6.652, 24.612], [5.668, 4.321, 19.185], [0.59, 2.698, 24.236], [5.946, 2.738, 20.416], [5.842, 10.529, 23.129], [0.594, 6.696, 22.66], [9.339, 9.097, 24.67], [2.34, 10.533, 23.135], [5.839, 3.844, 24.659], [7.7, 6.776, 20.536], [2.3, 8.097, 20.943], [2.025, 1.915, 14.955], [9.42, 5.44, 20.968], [2.34, 1.406, 24.603], [9.34, 10.533, 23.136], [7.592, 1.336, 20.543], [2.344, 5.286, 23.136], [3.858, 3.03, 18.832], [9.338, 1.403, 24.609], [2.555, 7.966, 15.058], [0.681, 5.597, 19.109], [5.82, 8.94, 17.2], [5.363, 8.611, 14.463], [2.344, 9.597, 17.186], [2.664, 1.473, 16.969], [4.238, 4.209, 12.007], [4.368, 3.834, 16.054], [7.902, 6.598, 15.448], [3.955, 8.313, 19.096], [7.605, 5.134, 19.193], [1.726, 7.915, 16.598], [8.309, 10.0, 16.214], [5.324, 1.063, 16.154], [9.411, 9.503, 18.136], [5.813, 2.836, 16.036], [2.304, 2.846, 20.842], [6.365, 1.864, 12.766], [4.492, 6.433, 15.402], [3.828, 7.267, 12.87], [7.265, 3.305, 15.157], [6.444, 3.014, 17.699], [2.017, 5.563, 11.914], [8.851, 4.526, 13.818], [6.087, 7.984, 20.334], [7.793, 6.086, 17.087], [9.082, 4.794, 17.142], [5.745, 5.607, 13.741]]}, "run_times": ["melt and quench of 2 cells with the learned potential PET-MAD, 64 runs (170 atoms): 2,538 to 6,444 s each on 4 vCPUs (AMD EPYC, Intel Xeon).", "r²SCAN relaxation, 128 runs (170 atoms): 143 to 1,009 s each on 16 vCPUs (AMD EPYC, Intel Xeon).", "HSE06 single point, 4 runs (170 atoms): 505 to 1,265 s each on 16 vCPUs (AMD EPYC, Intel Xeon)."]}